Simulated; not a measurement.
{"formula": "CdSiP2", "space_group": "I-42d", "property": "relaxed structure and ground state", "method": {"name": "r²SCAN", "program": "VASP 6.6.1", "in_general": "The crystal is relaxed with density functional theory in VASP, a plane-wave PAW code, using r²SCAN, a meta-GGA functional, with spin. DFT starts from a learned potential's guess (PET-MAD or PET-OMat) where that lies near the starting structure, and from the starting structure too where the guess goes far. A few collinear magnetic orders are tried wherever a moment survives, and the relaxation keeps the starting symmetry unless such an order lowers it. All this is at 0 K, for perfectly ordered crystals, without zero-point energy, spin–orbit coupling, a Hubbard U or long-range dispersion forces. VASP gives the energies, forces and stresses, and our own optimiser moves the atoms and the cell, with the stress corrected for the finite cutoff."}, "values": {"volume_Å3_per_atom": 21.19, "density_g_per_cm3": 3.97, "formation_energy_eV_per_atom": -0.289, "cohesive_energy_eV_per_atom": 3.42, "band_gap_eV": 1.61, "least_direct_gap_eV": 1.61, "magnetic_order": "none"}, "structure": {"cell": {"a": 5.688, "c": 10.481}, "sites": [["Cd", "4a", 0, 0, 0], ["Si", "4b", 0, 0, 0.5], ["P", "8d", 0.296, 0.25, 0.125]], "relaxed_in": "r²SCAN", "starting_structure": "a calculated one from the Open Quantum Materials Database", "before_relaxation": {"space_group": "I-42d", "cell": {"a": 5.714, "c": 10.494}, "sites": [["Cd", "4a", 0, 0, 0], ["Si", "4b", 0, 0, 0.5], ["P", "8d", 0.296, 0.25, 0.125]]}}, "notes_on_the_results": {"notes": ["Relaxed CdSiP₂: space group I-42d, 8 atoms in the primitive cell, 21.19 Å³ per atom, 3.97 g/cm³", "Neighbours: Cd has 4 P at 2.56 Å [CdP₄ tetrahedron, angles 105 to 119°]. Si has 4 P at 2.25 Å [SiP₄ tetrahedron]. P has 2 Si at 2.25 Å (118° apart) and 2 Cd at 2.56 Å. The shortest Cd–Cd distance is 3.87 Å, Cd–Si 3.87 Å and Si–Si 3.87 Å.", "Formation energy: −0.289 eV per atom, from hcp Cd (space group P6_3/mmc), Si (space group Fd-3m) and black P (space group Cmce; measured enthalpies start from red P or else from white P, which lies higher).", "Magnetism: no moments survive from a start with parallel spins.", "Band gap (r²SCAN): 1.61 eV, direct, at Γ."]}, "run_times": {"this_calculation": ["VASP, r²SCAN single point, 2 runs (8 atoms): 30 s (32 k-points, spin-polarised, light settings) and 41 s (147 k-points) on 4 vCPUs (Intel Xeon).", "The learned potential PET-OMat, finite-difference Hessian to precondition DFT's relaxation (8 atoms): 7 s on 4 vCPUs (AMD EPYC).", "VASP, r²SCAN relaxation (8 atoms, 32 k-points, 3 steps): 59 s on 4 vCPUs (Intel Xeon).", "VASP, r²SCAN single point with band energies (8 atoms, 75 k-points, bands at 49 k-points): 78 s on 4 vCPUs (Intel Xeon).", "Together these used 14 vCPU-minutes."]}}